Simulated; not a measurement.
{"formula": "C10H6Cl2N2O2", "space_group": "P2_1/c", "property": "orbital make-up of the electronic states", "method": {"name": "r²SCAN+rVV10, with Löwdin's projections of the states", "program": "our DFT code", "known_error": "In our tests on 61 crystals, our DFT code and VASP agreed within 0.05 eV on a centre and 1 point on a share nine times in ten, but another choice of orbitals often changes a share by 10 to 60% of itself, and typically moves a centre by 0.1 eV, or by 0.3 for an early metal's d and 0.7 for a metal's p."}, "notes": ["Our DFT code projects the states on free atoms' orbitals, made orthogonal by Löwdin's method, and our own script averages over energy, so counts and shares are approximate.", "A shell's centre is the mean energy of the middle 80% of its filled states, over all its element's atoms, and its marks are the means around their 10% and 90% points. Its count includes its share of the bonds, so a formally empty shell has one too.", "Energies are from the valence-band top, and states are counted down to −12 eV. A shell may have gaps between its marks, so its centre is a mean and needn't be a level. Weight in a distant band can pull a mark far out, and the centre too.", "The shares of the highest filled and the lowest empty state are means over any states that are degenerate with them. Those within 0.3 eV can differ, since a flatter band nearby can outweigh that state.", "The rest of the states lies in shells that aren't named, such as most elements' outer s, or in no orbital, as between the atoms.", "The remaining notes are on the crystal's structure and ground state.", "In a crystal of molecules, the gap in r²SCAN+rVV10 was typically 35 to 45% narrower than by G₀W₀ in our tests."], "caution": "Some of these results are doubtful; see the notes after them.", "values": {"filled_shells": {"C 2p": {"electrons_per_atom": 2.5, "centre_eV": -5.54, "lower_mark_eV": -9.7, "upper_mark_eV": -1.1}, "H 1s": {"electrons_per_atom": 0.6, "centre_eV": -6.07, "lower_mark_eV": -9.6, "upper_mark_eV": -2.8}, "O 2p": {"electrons_per_atom": 4.2, "centre_eV": -6.0, "lower_mark_eV": -10.3, "upper_mark_eV": -2.8}, "N 2p": {"electrons_per_atom": 3.6, "centre_eV": -3.85, "lower_mark_eV": -9.3, "upper_mark_eV": -1.7}, "Cl 3p": {"electrons_per_atom": 5.1, "centre_eV": -2.8, "lower_mark_eV": -5.7, "upper_mark_eV": -1.8}}, "shares_within_0.3_eV_of_the_valence_band_top_percent": {"C 2p": 83, "N 2p": 10, "Cl 3p": 6, "H 1s": 1, "the rest": 1}, "shares_within_0.3_eV_of_the_conduction_band_bottom_percent": {"C 2p": 67, "Cl 3p": 13, "N 2p": 7, "O 2p": 6, "H 1s": 1, "the rest": 7}, "shares_of_the_highest_filled_state_percent": {"C 2p": 83, "N 2p": 10, "Cl 3p": 6, "H 1s": 1, "the rest": 1}, "shares_of_the_lowest_empty_state_percent": {"C 2p": 69, "Cl 3p": 12, "N 2p": 6, "O 2p": 6, "H 1s": 1, "the rest": 7}}, "structure": {"cell": {"a": 7.307, "b": 4.299, "c": 17.204, "beta": 113.64}, "sites": [["C", "4e", 0.0141, 0.098, 0.078], ["C", "4e", 0.1381, 0.7, 0.4986], ["C", "4e", 0.1602, 0.6119, 0.5789], ["C", "4e", 0.1699, 0.5873, 0.8908], ["C", "4e", 0.2682, 0.108, 0.3487], ["H", "4e", 0.1598, 0.2138, 0.2911], ["H", "4e", 0.2766, 0.6966, 0.6367], ["H", "4e", 0.3651, 0.2194, 0.8918], ["O", "4e", 0.2565, 0.5989, 0.9775], ["N", "4e", 0.0127, 0.7413, 0.3552], ["Cl", "4e", 0.4255, 0.6326, 0.8142]], "relaxed_in": "r²SCAN+rVV10", "starting_structure": "a measured one from the Crystallography Open Database"}, "ground_state": {"method": "r²SCAN+rVV10", "program": "our DFT code", "energy_above_hull_meV_per_atom": 312, "magnetic_order": "none"}, "notes_on_the_results": {"notes": ["What a shell has below the lowest energy that is counted, as in the 2s bands of N, O and F, is left out, so its count can be short. That limit may run through a band here, so the marks and centres of O 2p may depend on it."]}, "run_times": {"this_property": ["Our DFT code, r²SCAN+rVV10 single point with density of states (44 atoms, 72 k-points, 416-point k-mesh for the density of states): 76 s on 16 vCPUs (AMD EPYC)."]}}